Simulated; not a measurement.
{"series": "The ions of LaX, in the gas", "what_changes": "the ligand X", "about": "These values are gathered from the members' own records, and the series may have further members that aren't given here. A pair of members is compared in the methods that have both. The methods disagree on it if two put it in opposite orders, each by more than any stated margin, and it's otherwise too close to tell if one is within that margin. Signs are counted likewise. A percentage is null where the mean size is within the margin. Agreement between methods doesn't show that they're right.", "quantities": [{"quantity": "the vertical ionisation energy, in eV", "methods_and_checks": ["Single points in PySCF, in a triple-zeta basis with diffuse functions (quadruple zeta for CCSD(T)), on ωB97X-D3(BJ) structures, with a shared spin–orbit shift and, unless the value is vertical, zero-point energy. A member may never have been made. The check that follows covers only the members that are marked as within it. On 24 measured vertical ionisation energies of transition metals' compounds (d⁰ and d¹⁰ halides and oxides, metallocenes and two carbonyls), ωB97M-V is off by a mean of 0.22 eV (2.3%), which passes the limit of 5% that was set beforehand, as do its trends."], "members": [{"member": "LaCp (X = Cp)", "note": "The methods disagree on the spin of LaCp: the triplet is lower in PBE0-D3(BJ) and r²SCAN-D4, by up to 0.06 eV. The relaxed LaCp is taken as the singlet in every method. The lowest state of LaCp⁺ at the neutral's structure differs from the neutral's by more than one electron's orbital, so a spectrum's first strong band may be another's. Its own record has more doubts.", "ωB97M-V": 4.83, "PBE0-D3(BJ)": 4.88, "r²SCAN-D4": 4.96, "B2GP-PLYP-D3(BJ)": 4.91, "CCSD(T)": 4.96}, {"member": "La(iPrCp) (X = iPrCp, isopropylcyclopentadienyl)", "note": "The methods disagree on the spin of La(iPrCp): the triplet is lower in PBE0-D3(BJ) and r²SCAN-D4, by up to 0.03 eV. The relaxed La(iPrCp) is taken as the singlet in every method. The lowest state of La(iPrCp)⁺ at the neutral's structure differs from the neutral's by more than one electron's orbital, so a spectrum's first strong band may be another's. Its own record has more doubts.", "ωB97M-V": 4.73, "PBE0-D3(BJ)": 4.76, "r²SCAN-D4": 4.83, "B2GP-PLYP-D3(BJ)": 4.79, "CCSD(T)": 4.86}, {"member": "LaH (X = H)", "note": "The lowest state of LaH⁺ at the neutral's structure differs from the neutral's by more than one electron's orbital, so a spectrum's first strong band may be another's. In ωB97M-V, LaH is a mixture of spins (⟨S²⟩ is 0.30, against 0.00 for a pure singlet), and no energy is corrected for that.", "ωB97M-V": 5.5, "PBE0-D3(BJ)": 5.58, "r²SCAN-D4": 5.65, "B2GP-PLYP-D3(BJ)": 5.58, "CCSD(T)": 5.62}, {"member": "LaMe (X = Me)", "note": "The lowest state of LaMe⁺ at the neutral's structure differs from the neutral's by more than one electron's orbital, so a spectrum's first strong band may be another's.", "ωB97M-V": 5.4, "PBE0-D3(BJ)": 5.41, "r²SCAN-D4": 5.45, "B2GP-PLYP-D3(BJ)": 5.49, "CCSD(T)": 5.61}, {"member": "LaF (X = F)", "note": "It's within the check. The lowest state of LaF⁺ at the neutral's structure differs from the neutral's by more than one electron's orbital, so a spectrum's first strong band may be another's. In ωB97M-V, LaF is a mixture of spins (⟨S²⟩ is 0.21, against 0.00 for a pure singlet), and no energy is corrected for that.", "ωB97M-V": 5.56, "PBE0-D3(BJ)": 5.61, "r²SCAN-D4": 5.63, "B2GP-PLYP-D3(BJ)": 5.65, "CCSD(T)": 5.69}, {"member": "LaCl (X = Cl)", "note": "It's within the check. The methods disagree on the spin of LaCl: the triplet is lower in r²SCAN-D4, by up to 0.02 eV. The relaxed LaCl is taken as the singlet in every method. The lowest state of LaCl⁺ at the neutral's structure differs from the neutral's by more than one electron's orbital, so a spectrum's first strong band may be another's. Its own record has more doubts.", "ωB97M-V": 5.64, "PBE0-D3(BJ)": 5.7, "r²SCAN-D4": 5.74, "B2GP-PLYP-D3(BJ)": 5.72, "CCSD(T)": 5.76}, {"member": "LaBr (X = Br)", "note": "It's within the check. The methods disagree on the spin of LaBr: the triplet is lower in r²SCAN-D4, by up to 0.03 eV. The relaxed LaBr is taken as the singlet in every method. The lowest state of LaBr⁺ at the neutral's structure differs from the neutral's by more than one electron's orbital, so a spectrum's first strong band may be another's. Its own record has more doubts.", "ωB97M-V": 5.63, "PBE0-D3(BJ)": 5.68, "r²SCAN-D4": 5.73, "B2GP-PLYP-D3(BJ)": 5.7, "CCSD(T)": 5.75}, {"member": "La(NH2) (X = NH2, amido)", "note": "The lowest state of La(NH2)⁺ at the neutral's structure differs from the neutral's by more than one electron's orbital, so a spectrum's first strong band may be another's.", "ωB97M-V": 5.3, "PBE0-D3(BJ)": 5.25, "r²SCAN-D4": 5.22, "B2GP-PLYP-D3(BJ)": 5.38, "CCSD(T)": 5.49}, {"member": "La(OH) (X = OH, hydroxo)", "note": "The lowest state of La(OH)⁺ at the neutral's structure differs from the neutral's by more than one electron's orbital, so a spectrum's first strong band may be another's.", "ωB97M-V": 5.34, "PBE0-D3(BJ)": 5.33, "r²SCAN-D4": 5.34, "B2GP-PLYP-D3(BJ)": 5.44, "CCSD(T)": 5.54}, {"member": "La(OMe) (X = OMe, methoxo)", "note": "The lowest state of La(OMe)⁺ at the neutral's structure differs from the neutral's by more than one electron's orbital, so a spectrum's first strong band may be another's.", "ωB97M-V": 5.31, "PBE0-D3(BJ)": 5.27, "r²SCAN-D4": 5.27, "B2GP-PLYP-D3(BJ)": 5.4, "CCSD(T)": 5.5}, {"member": "La(SH) (X = SH, sulfanyl)", "note": "The lowest state of La(SH)⁺ at the neutral's structure differs from the neutral's by more than one electron's orbital, so a spectrum's first strong band may be another's. In ωB97M-V, La(SH) is a mixture of spins (⟨S²⟩ is 0.26, against 0.00 for a pure singlet), and no energy is corrected for that.", "ωB97M-V": 5.57, "PBE0-D3(BJ)": 5.59, "r²SCAN-D4": 5.6, "B2GP-PLYP-D3(BJ)": 5.63, "CCSD(T)": 5.7}, {"member": "La(iPr-fmd) (X = iPr-fmd, N,N'-diisopropylformamidinato)", "note": "The methods disagree on the spin of La(iPr-fmd): the triplet is lower in r²SCAN-D4, by up to 0.21 eV. The relaxed La(iPr-fmd) is taken as the singlet in every method.", "ωB97M-V": 4.61, "PBE0-D3(BJ)": 4.42, "r²SCAN-D4": 4.23, "B2GP-PLYP-D3(BJ)": 4.57}], "agreement": {"margin": 0.05, "all methods": {"on_each_member's_sign": {"agree": 12, "disagree": 0}, "on_each_pair's_order": {"agree": 55, "disagree": 0, "too_close_to_tell": 11}}, "PBE0-D3(BJ) against ωB97M-V": {"on_each_member's_sign": {"agree": 12, "disagree": 0}, "on_each_pair's_order": {"agree": 59, "disagree": 0, "too_close_to_tell": 7}, "mean_difference": 0.005, "mean_absolute_difference_as_percent_of_the_mean_size": 1.0, "mean_absolute_difference_in_changes_between_members_as_percent_of_their_mean_size": 18.9}, "r²SCAN-D4 against ωB97M-V": {"on_each_member's_sign": {"agree": 12, "disagree": 0}, "on_each_pair's_order": {"agree": 59, "disagree": 0, "too_close_to_tell": 7}, "mean_difference": 0.0192, "mean_absolute_difference_as_percent_of_the_mean_size": 1.9, "mean_absolute_difference_in_changes_between_members_as_percent_of_their_mean_size": 35.5}, "B2GP-PLYP-D3(BJ) against ωB97M-V": {"on_each_member's_sign": {"agree": 12, "disagree": 0}, "on_each_pair's_order": {"agree": 58, "disagree": 0, "too_close_to_tell": 8}, "mean_difference": 0.07, "mean_absolute_difference_as_percent_of_the_mean_size": 1.5, "mean_absolute_difference_in_changes_between_members_as_percent_of_their_mean_size": 8.0}, "CCSD(T) against ωB97M-V": {"on_each_member's_sign": {"agree": 11, "disagree": 0}, "on_each_pair's_order": {"agree": 48, "disagree": 0, "too_close_to_tell": 7}, "mean_difference": 0.152, "mean_absolute_difference_as_percent_of_the_mean_size": 2.8, "mean_absolute_difference_in_changes_between_members_as_percent_of_their_mean_size": 11.9}}}, {"quantity": "the adiabatic ionisation energy, in eV", "methods_and_checks": ["Single points in PySCF, in a triple-zeta basis with diffuse functions (quadruple zeta for CCSD(T)), on ωB97X-D3(BJ) structures, with a shared spin–orbit shift and, unless the value is vertical, zero-point energy. A member may never have been made. Each ion has the lowest form that any start reached. Other isomers weren't searched for, and may lie lower. The check that follows covers only the members that are marked as within it. On 23 measured adiabatic ionisation energies of transition metals' compounds (small oxides, carbonyls, Cp compounds and three monofluorides), ωB97M-V is off by a mean of 0.22 eV (2.9%), which passes the limit of 5% that was set beforehand, as do its trends."], "members": [{"member": "LaCp (X = Cp)", "note": "The methods disagree on the spin of LaCp: the triplet is lower in PBE0-D3(BJ) and r²SCAN-D4, by up to 0.06 eV. The relaxed LaCp is taken as the singlet in every method. In ωB97M-V, LaCp is a mixture of spins (⟨S²⟩ is 0.45, against 0.00 for a pure singlet), and no energy is corrected for that.", "ωB97M-V": 4.76, "PBE0-D3(BJ)": 4.78, "r²SCAN-D4": 4.87, "B2GP-PLYP-D3(BJ)": 4.83, "CCSD(T)": 4.88}, {"member": "La(iPrCp) (X = iPrCp, isopropylcyclopentadienyl)", "note": "La(iPrCp)⁺ has 1 new La–C contact at a bonding distance (2.94 Å) and 2 new La–H contacts at a bonding distance (2.63, 2.67 Å). So this value isn't comparable with an intact ion's. The methods disagree on the spin of La(iPrCp): the triplet is lower in PBE0-D3(BJ) and r²SCAN-D4, by up to 0.03 eV. The relaxed La(iPrCp) is taken as the singlet in every method. In ωB97M-V, La(iPrCp) is a mixture of spins (⟨S²⟩ is 0.43, against 0.00 for a pure singlet), and no energy is corrected for that.", "ωB97M-V": 4.56, "PBE0-D3(BJ)": 4.55, "r²SCAN-D4": 4.61, "B2GP-PLYP-D3(BJ)": 4.55, "CCSD(T)": 4.63}, {"member": "LaH (X = H)", "note": "In ωB97M-V, LaH is a mixture of spins (⟨S²⟩ is 0.30, against 0.00 for a pure singlet), and no energy is corrected for that.", "ωB97M-V": 5.48, "PBE0-D3(BJ)": 5.56, "r²SCAN-D4": 5.63, "B2GP-PLYP-D3(BJ)": 5.56, "CCSD(T)": 5.6}, {"member": "LaMe (X = Me)", "ωB97M-V": 5.35, "PBE0-D3(BJ)": 5.36, "r²SCAN-D4": 5.4, "B2GP-PLYP-D3(BJ)": 5.45, "CCSD(T)": 5.56}, {"member": "LaF (X = F)", "note": "It's within the check. In ωB97M-V, LaF is a mixture of spins (⟨S²⟩ is 0.21, against 0.00 for a pure singlet), and no energy is corrected for that.", "ωB97M-V": 5.51, "PBE0-D3(BJ)": 5.55, "r²SCAN-D4": 5.57, "B2GP-PLYP-D3(BJ)": 5.61, "CCSD(T)": 5.64}, {"member": "LaCl (X = Cl)", "note": "The methods disagree on the spin of LaCl: the triplet is lower in r²SCAN-D4, by up to 0.02 eV. The relaxed LaCl is taken as the singlet in every method. In ωB97M-V, LaCl is a mixture of spins (⟨S²⟩ is 0.33, against 0.00 for a pure singlet), and no energy is corrected for that.", "ωB97M-V": 5.62, "PBE0-D3(BJ)": 5.66, "r²SCAN-D4": 5.71, "B2GP-PLYP-D3(BJ)": 5.7, "CCSD(T)": 5.74}, {"member": "LaBr (X = Br)", "note": "The methods disagree on the spin of LaBr: the triplet is lower in r²SCAN-D4, by up to 0.03 eV. The relaxed LaBr is taken as the singlet in every method. In ωB97M-V, LaBr is a mixture of spins (⟨S²⟩ is 0.35, against 0.00 for a pure singlet), and no energy is corrected for that.", "ωB97M-V": 5.62, "PBE0-D3(BJ)": 5.66, "r²SCAN-D4": 5.71, "B2GP-PLYP-D3(BJ)": 5.69, "CCSD(T)": 5.74}, {"member": "La(NH2) (X = NH2, amido)", "ωB97M-V": 5.28, "PBE0-D3(BJ)": 5.22, "r²SCAN-D4": 5.19, "B2GP-PLYP-D3(BJ)": 5.35, "CCSD(T)": 5.46}, {"member": "La(OH) (X = OH, hydroxo)", "ωB97M-V": 5.34, "PBE0-D3(BJ)": 5.32, "r²SCAN-D4": 5.33, "B2GP-PLYP-D3(BJ)": 5.44, "CCSD(T)": 5.54}, {"member": "La(OMe) (X = OMe, methoxo)", "ωB97M-V": 5.28, "PBE0-D3(BJ)": 5.24, "r²SCAN-D4": 5.24, "B2GP-PLYP-D3(BJ)": 5.38, "CCSD(T)": 5.47}, {"member": "La(SH) (X = SH, sulfanyl)", "note": "In ωB97M-V, La(SH) is a mixture of spins (⟨S²⟩ is 0.26, against 0.00 for a pure singlet), and no energy is corrected for that.", "ωB97M-V": 5.61, "PBE0-D3(BJ)": 5.63, "r²SCAN-D4": 5.64, "B2GP-PLYP-D3(BJ)": 5.67, "CCSD(T)": 5.74}, {"member": "La(iPr-fmd) (X = iPr-fmd, N,N'-diisopropylformamidinato)", "note": "La(iPr-fmd)⁺ has 2 new La–C contacts at a bonding distance (3.24 Å). So this value isn't comparable with an intact ion's. The methods disagree on the spin of La(iPr-fmd): the triplet is lower in r²SCAN-D4, by up to 0.21 eV. The relaxed La(iPr-fmd) is taken as the singlet in every method.", "ωB97M-V": 4.6, "PBE0-D3(BJ)": 4.37, "r²SCAN-D4": 4.15, "B2GP-PLYP-D3(BJ)": 4.52}], "agreement": {"margin": 0.05, "all methods": {"on_each_member's_sign": {"agree": 12, "disagree": 0}, "on_each_pair's_order": {"agree": 57, "disagree": 0, "too_close_to_tell": 9}}, "PBE0-D3(BJ) against ωB97M-V": {"on_each_member's_sign": {"agree": 12, "disagree": 0}, "on_each_pair's_order": {"agree": 59, "disagree": 0, "too_close_to_tell": 7}, "mean_difference": -0.00917, "mean_absolute_difference_as_percent_of_the_mean_size": 1.0, "mean_absolute_difference_in_changes_between_members_as_percent_of_their_mean_size": 18.5}, "r²SCAN-D4 against ωB97M-V": {"on_each_member's_sign": {"agree": 12, "disagree": 0}, "on_each_pair's_order": {"agree": 58, "disagree": 0, "too_close_to_tell": 8}, "mean_difference": 0.00333, "mean_absolute_difference_as_percent_of_the_mean_size": 1.9, "mean_absolute_difference_in_changes_between_members_as_percent_of_their_mean_size": 34.7}, "B2GP-PLYP-D3(BJ) against ωB97M-V": {"on_each_member's_sign": {"agree": 12, "disagree": 0}, "on_each_pair's_order": {"agree": 59, "disagree": 0, "too_close_to_tell": 7}, "mean_difference": 0.0617, "mean_absolute_difference_as_percent_of_the_mean_size": 1.5, "mean_absolute_difference_in_changes_between_members_as_percent_of_their_mean_size": 12.0}, "CCSD(T) against ωB97M-V": {"on_each_member's_sign": {"agree": 11, "disagree": 0}, "on_each_pair's_order": {"agree": 48, "disagree": 0, "too_close_to_tell": 7}, "mean_difference": 0.145, "mean_absolute_difference_as_percent_of_the_mean_size": 2.7, "mean_absolute_difference_in_changes_between_members_as_percent_of_their_mean_size": 13.2}}}, {"quantity": "the adiabatic electron affinity, in eV", "methods_and_checks": ["Single points in PySCF, in a triple-zeta basis with diffuse functions (quadruple zeta for CCSD(T)), on ωB97X-D3(BJ) structures, with a shared spin–orbit shift and, unless the value is vertical, zero-point energy. A member may never have been made. Each ion has the lowest form that any start reached. Other isomers weren't searched for, and may lie lower. The check that follows covers only the members that are marked as within it. On 36 measured adiabatic electron affinities of transition metals' compounds (mostly oxides and carbonyls, with only two halides), ωB97M-V is off by a mean of 0.20 eV (9.8%), which passes the limit of 12% that was set beforehand, as do its trends."], "members": [{"member": "LaCp (X = Cp)", "note": "The methods disagree on the spin of LaCp: the triplet is lower in PBE0-D3(BJ) and r²SCAN-D4, by up to 0.06 eV. The relaxed LaCp is taken as the singlet in every method. In ωB97M-V, LaCp is a mixture of spins (⟨S²⟩ is 0.45, against 0.00 for a pure singlet), and no energy is corrected for that. Its own record has more doubts.", "ωB97M-V": 0.56, "PBE0-D3(BJ)": 0.61, "r²SCAN-D4": 0.62, "B2GP-PLYP-D3(BJ)": 0.55, "CCSD(T)": 0.77}, {"member": "La(iPrCp) (X = iPrCp, isopropylcyclopentadienyl)", "note": "The methods disagree on the spin of La(iPrCp): the triplet is lower in PBE0-D3(BJ) and r²SCAN-D4, by up to 0.03 eV. The relaxed La(iPrCp) is taken as the singlet in every method. In ωB97M-V, La(iPrCp) is a mixture of spins (⟨S²⟩ is 0.43, against 0.00 for a pure singlet), and no energy is corrected for that. Its own record has more doubts.", "ωB97M-V": 0.55, "PBE0-D3(BJ)": 0.6, "r²SCAN-D4": 0.62, "B2GP-PLYP-D3(BJ)": 0.53, "CCSD(T)": 0.76}, {"member": "LaH (X = H)", "note": "In ωB97M-V, LaH is a mixture of spins (⟨S²⟩ is 0.30, against 0.00 for a pure singlet), and no energy is corrected for that. In the reference determinant of B2GP-PLYP-D3(BJ), LaH⁻ is a mixture of spins (⟨S²⟩ is 1.10, against 0.75 for a pure doublet), which makes B2GP-PLYP-D3(BJ) less sure.", "ωB97M-V": 0.6, "PBE0-D3(BJ)": 0.68, "r²SCAN-D4": 0.69, "B2GP-PLYP-D3(BJ)": 0.59, "CCSD(T)": 0.78}, {"member": "LaMe (X = Me)", "note": "In the reference determinant of B2GP-PLYP-D3(BJ), LaMe⁻ is a mixture of spins (⟨S²⟩ is 0.97, against 0.75 for a pure doublet), which makes B2GP-PLYP-D3(BJ) less sure.", "ωB97M-V": 0.53, "PBE0-D3(BJ)": 0.63, "r²SCAN-D4": 0.63, "B2GP-PLYP-D3(BJ)": 0.53, "CCSD(T)": 0.65}, {"member": "LaF (X = F)", "note": "In ωB97M-V, LaF is a mixture of spins (⟨S²⟩ is 0.21, against 0.00 for a pure singlet), and no energy is corrected for that. In the reference determinant of B2GP-PLYP-D3(BJ), LaF⁻ is a mixture of spins (⟨S²⟩ is 0.90, against 0.75 for a pure doublet), which makes B2GP-PLYP-D3(BJ) less sure.", "ωB97M-V": 0.64, "PBE0-D3(BJ)": 0.74, "r²SCAN-D4": 0.7, "B2GP-PLYP-D3(BJ)": 0.67, "CCSD(T)": 0.81}, {"member": "LaCl (X = Cl)", "note": "The methods disagree on the spin of LaCl: the triplet is lower in r²SCAN-D4, by up to 0.02 eV. The relaxed LaCl is taken as the singlet in every method. In ωB97M-V, LaCl is a mixture of spins (⟨S²⟩ is 0.33, against 0.00 for a pure singlet), and no energy is corrected for that. Its own record has more doubts.", "ωB97M-V": 0.89, "PBE0-D3(BJ)": 0.94, "r²SCAN-D4": 0.9, "B2GP-PLYP-D3(BJ)": 0.89, "CCSD(T)": 1.08}, {"member": "LaBr (X = Br)", "note": "The methods disagree on the spin of LaBr: the triplet is lower in r²SCAN-D4, by up to 0.03 eV. The relaxed LaBr is taken as the singlet in every method. In ωB97M-V, LaBr is a mixture of spins (⟨S²⟩ is 0.35, against 0.00 for a pure singlet), and no energy is corrected for that. Its own record has more doubts.", "ωB97M-V": 0.94, "PBE0-D3(BJ)": 0.97, "r²SCAN-D4": 0.94, "B2GP-PLYP-D3(BJ)": 0.92, "CCSD(T)": 1.13}, {"member": "La(NH2) (X = NH2, amido)", "note": "In the reference determinant of B2GP-PLYP-D3(BJ), La(NH2)⁻ is a mixture of spins (⟨S²⟩ is 0.92, against 0.75 for a pure doublet), which makes B2GP-PLYP-D3(BJ) less sure.", "ωB97M-V": 0.36, "PBE0-D3(BJ)": 0.51, "r²SCAN-D4": 0.51, "B2GP-PLYP-D3(BJ)": 0.37, "CCSD(T)": 0.49}, {"member": "La(OH) (X = OH, hydroxo)", "note": "In the reference determinant of B2GP-PLYP-D3(BJ), La(OH)⁻ is a mixture of spins (⟨S²⟩ is 0.93, against 0.75 for a pure doublet), which makes B2GP-PLYP-D3(BJ) less sure.", "ωB97M-V": 0.34, "PBE0-D3(BJ)": 0.49, "r²SCAN-D4": 0.49, "B2GP-PLYP-D3(BJ)": 0.35, "CCSD(T)": 0.46}, {"member": "La(OMe) (X = OMe, methoxo)", "note": "In the reference determinant of B2GP-PLYP-D3(BJ), La(OMe)⁻ is a mixture of spins (⟨S²⟩ is 0.94, against 0.75 for a pure doublet), which makes B2GP-PLYP-D3(BJ) less sure.", "ωB97M-V": 0.32, "PBE0-D3(BJ)": 0.49, "r²SCAN-D4": 0.51, "B2GP-PLYP-D3(BJ)": 0.31, "CCSD(T)": 0.43}, {"member": "La(SH) (X = SH, sulfanyl)", "note": "In ωB97M-V, La(SH) is a mixture of spins (⟨S²⟩ is 0.26, against 0.00 for a pure singlet), and no energy is corrected for that. In the reference determinant of B2GP-PLYP-D3(BJ), La(SH)⁻ is a mixture of spins (⟨S²⟩ is 1.12, against 0.75 for a pure doublet), which makes B2GP-PLYP-D3(BJ) less sure.", "ωB97M-V": 0.79, "PBE0-D3(BJ)": 0.85, "r²SCAN-D4": 0.82, "B2GP-PLYP-D3(BJ)": 0.77, "CCSD(T)": 0.97}, {"member": "La(iPr-fmd) (X = iPr-fmd, N,N'-diisopropylformamidinato)", "note": "The methods disagree on the spin of La(iPr-fmd): the triplet is lower in r²SCAN-D4, by up to 0.21 eV. The relaxed La(iPr-fmd) is taken as the singlet in every method. In r²SCAN-D4 the adiabatic affinity is above the vertical detachment energy, by up to 0.17 eV in electronic energy, which a method's own lowest structures and states couldn't give. These are single points on ωB97X-D3(BJ)'s, so at least one of the two values is poor there. Its own record has more doubts.", "ωB97M-V": 0.19, "PBE0-D3(BJ)": 0.46, "r²SCAN-D4": 0.71, "B2GP-PLYP-D3(BJ)": 0.13}], "agreement": {"margin": 0.05, "all methods": {"on_each_member's_sign": {"agree": 12, "disagree": 0}, "on_each_pair's_order": {"agree": 45, "disagree": 6, "too_close_to_tell": 15}}, "PBE0-D3(BJ) against ωB97M-V": {"on_each_member's_sign": {"agree": 12, "disagree": 0}, "on_each_pair's_order": {"agree": 52, "disagree": 0, "too_close_to_tell": 14}, "mean_difference": 0.105, "mean_absolute_difference_as_percent_of_the_mean_size": 18.8, "mean_absolute_difference_in_changes_between_members_as_percent_of_their_mean_size": 27.9}, "r²SCAN-D4 against ωB97M-V": {"on_each_member's_sign": {"agree": 12, "disagree": 0}, "on_each_pair's_order": {"agree": 48, "disagree": 6, "too_close_to_tell": 12}, "mean_difference": 0.119, "mean_absolute_difference_as_percent_of_the_mean_size": 21.3, "mean_absolute_difference_in_changes_between_members_as_percent_of_their_mean_size": 48.3}, "B2GP-PLYP-D3(BJ) against ωB97M-V": {"on_each_member's_sign": {"agree": 12, "disagree": 0}, "on_each_pair's_order": {"agree": 56, "disagree": 0, "too_close_to_tell": 10}, "mean_difference": -0.00833, "mean_absolute_difference_as_percent_of_the_mean_size": 3.0, "mean_absolute_difference_in_changes_between_members_as_percent_of_their_mean_size": 8.8}, "CCSD(T) against ωB97M-V": {"on_each_member's_sign": {"agree": 11, "disagree": 0}, "on_each_pair's_order": {"agree": 43, "disagree": 0, "too_close_to_tell": 12}, "mean_difference": 0.165, "mean_absolute_difference_as_percent_of_the_mean_size": 27.8, "mean_absolute_difference_in_changes_between_members_as_percent_of_their_mean_size": 17.5}}}, {"quantity": "the peak of the total cross section for ionisation by electrons, in Å²", "methods_and_checks": ["The binary-encounter-Bethe (BEB) model, on PySCF's Hartree–Fock orbitals with its threshold moved to DFT's ionisation energy, or on G₀W₀'s levels from ωB97X-D3(BJ). Both have core potentials beyond Ne. On 1 measured peak cross section of a transition metal's compound, BEB on Hartree–Fock's levels is off by 0.30 Å² (2.0%), but that is too few to judge."], "members": [{"member": "LaCp (X = Cp)", "note": "The methods disagree on the spin of LaCp: the triplet is lower in PBE0-D3(BJ) and r²SCAN-D4, by up to 0.06 eV. The relaxed LaCp is taken as the singlet in every method. In ωB97M-V, LaCp is a mixture of spins (⟨S²⟩ is 0.45, against 0.00 for a pure singlet), and no energy is corrected for that.", "BEB on Hartree–Fock's levels": 19.6, "BEB on G₀W₀'s levels": 21.1}, {"member": "La(iPrCp) (X = iPrCp, isopropylcyclopentadienyl)", "note": "The methods disagree on the spin of La(iPrCp): the triplet is lower in PBE0-D3(BJ) and r²SCAN-D4, by up to 0.03 eV. The relaxed La(iPrCp) is taken as the singlet in every method. In ωB97M-V, La(iPrCp) is a mixture of spins (⟨S²⟩ is 0.43, against 0.00 for a pure singlet), and no energy is corrected for that.", "BEB on Hartree–Fock's levels": 26.2, "BEB on G₀W₀'s levels": 29.9}, {"member": "LaH (X = H)", "note": "In ωB97M-V, LaH is a mixture of spins (⟨S²⟩ is 0.30, against 0.00 for a pure singlet), and no energy is corrected for that.", "BEB on Hartree–Fock's levels": 9.59, "BEB on G₀W₀'s levels": 9.71}, {"member": "LaMe (X = Me)", "BEB on Hartree–Fock's levels": 11.8, "BEB on G₀W₀'s levels": 12.5}, {"member": "LaF (X = F)", "note": "In ωB97M-V, LaF is a mixture of spins (⟨S²⟩ is 0.21, against 0.00 for a pure singlet), and no energy is corrected for that.", "BEB on Hartree–Fock's levels": 8.47, "BEB on G₀W₀'s levels": 8.76}, {"member": "LaCl (X = Cl)", "note": "The methods disagree on the spin of LaCl: the triplet is lower in r²SCAN-D4, by up to 0.02 eV. The relaxed LaCl is taken as the singlet in every method. In ωB97M-V, LaCl is a mixture of spins (⟨S²⟩ is 0.33, against 0.00 for a pure singlet), and no energy is corrected for that.", "BEB on Hartree–Fock's levels": 11.4, "BEB on G₀W₀'s levels": 11.8}, {"member": "LaBr (X = Br)", "note": "The methods disagree on the spin of LaBr: the triplet is lower in r²SCAN-D4, by up to 0.03 eV. The relaxed LaBr is taken as the singlet in every method. In ωB97M-V, LaBr is a mixture of spins (⟨S²⟩ is 0.35, against 0.00 for a pure singlet), and no energy is corrected for that.", "BEB on Hartree–Fock's levels": 12.5, "BEB on G₀W₀'s levels": 13.0}, {"member": "La(NH2) (X = NH2, amido)", "BEB on Hartree–Fock's levels": 11.1, "BEB on G₀W₀'s levels": 11.7}, {"member": "La(OH) (X = OH, hydroxo)", "BEB on Hartree–Fock's levels": 9.95, "BEB on G₀W₀'s levels": 10.4}, {"member": "La(OMe) (X = OMe, methoxo)", "BEB on Hartree–Fock's levels": 12.2, "BEB on G₀W₀'s levels": 13.2}, {"member": "La(SH) (X = SH, sulfanyl)", "note": "In ωB97M-V, La(SH) is a mixture of spins (⟨S²⟩ is 0.26, against 0.00 for a pure singlet), and no energy is corrected for that.", "BEB on Hartree–Fock's levels": 12.6, "BEB on G₀W₀'s levels": 13.3}, {"member": "La(iPr-fmd) (X = iPr-fmd, N,N'-diisopropylformamidinato)", "note": "The methods disagree on the spin of La(iPr-fmd): the triplet is lower in r²SCAN-D4, by up to 0.21 eV. The relaxed La(iPr-fmd) is taken as the singlet in every method.", "BEB on Hartree–Fock's levels": 29.2, "BEB on G₀W₀'s levels": 33.2}], "agreement": {"BEB on G₀W₀'s levels against BEB on Hartree–Fock's levels": {"on_each_member's_sign": {"agree": 12, "disagree": 0}, "on_each_pair's_order": {"agree": 65, "disagree": 1}, "mean_difference": 1.16, "mean_absolute_difference_as_percent_of_the_mean_size": 8.0, "mean_absolute_difference_in_changes_between_members_as_percent_of_their_mean_size": 18.5}}}, {"quantity": "the mean static electronic polarisability, in Å³", "methods_and_checks": ["ωB97M-V without its VV10 term, in PySCF, with all electrons in x2c-TZVPPall and diffuse functions. The polarisability is the electronic part alone, from the dipole in small static fields. The check that follows covers only the members that are marked as within it. On 16 measured polarisabilities (of hydrides, halides, three metallocenes and OsO4), ωB97M-V is off by a mean of 0.31 Å³ (3.6%), which passes the limit of 6% that was set beforehand, as do its trends."], "members": [{"member": "LaCp (X = Cp)", "note": "The methods disagree on the spin of LaCp: the triplet is lower in PBE0-D3(BJ) and r²SCAN-D4, by up to 0.06 eV. The relaxed LaCp is taken as the singlet in every method. In ωB97M-V, LaCp is a mixture of spins (⟨S²⟩ is 0.45, against 0.00 for a pure singlet), and no energy is corrected for that.", "ωB97M-V": 36.7}, {"member": "La(iPrCp) (X = iPrCp, isopropylcyclopentadienyl)", "note": "The methods disagree on the spin of La(iPrCp): the triplet is lower in PBE0-D3(BJ) and r²SCAN-D4, by up to 0.03 eV. The relaxed La(iPrCp) is taken as the singlet in every method. In ωB97M-V, La(iPrCp) is a mixture of spins (⟨S²⟩ is 0.43, against 0.00 for a pure singlet), and no energy is corrected for that.", "ωB97M-V": 42.5}, {"member": "LaH (X = H)", "note": "In ωB97M-V, LaH is a mixture of spins (⟨S²⟩ is 0.30, against 0.00 for a pure singlet), and no energy is corrected for that.", "ωB97M-V": 26.4}, {"member": "LaMe (X = Me)", "ωB97M-V": 29.4}, {"member": "LaF (X = F)", "note": "In ωB97M-V, LaF is a mixture of spins (⟨S²⟩ is 0.21, against 0.00 for a pure singlet), and no energy is corrected for that.", "ωB97M-V": 24.7}, {"member": "LaCl (X = Cl)", "note": "The methods disagree on the spin of LaCl: the triplet is lower in r²SCAN-D4, by up to 0.02 eV. The relaxed LaCl is taken as the singlet in every method. In ωB97M-V, LaCl is a mixture of spins (⟨S²⟩ is 0.33, against 0.00 for a pure singlet), and no energy is corrected for that.", "ωB97M-V": 26.9}, {"member": "LaBr (X = Br)", "note": "The methods disagree on the spin of LaBr: the triplet is lower in r²SCAN-D4, by up to 0.03 eV. The relaxed LaBr is taken as the singlet in every method. In ωB97M-V, LaBr is a mixture of spins (⟨S²⟩ is 0.35, against 0.00 for a pure singlet), and no energy is corrected for that.", "ωB97M-V": 28.2}, {"member": "La(NH2) (X = NH2, amido)", "ωB97M-V": 28.9}, {"member": "La(OH) (X = OH, hydroxo)", "ωB97M-V": 27.6}, {"member": "La(OMe) (X = OMe, methoxo)", "ωB97M-V": 30.5}, {"member": "La(SH) (X = SH, sulfanyl)", "note": "In ωB97M-V, La(SH) is a mixture of spins (⟨S²⟩ is 0.26, against 0.00 for a pure singlet), and no energy is corrected for that.", "ωB97M-V": 29.4}, {"member": "La(iPr-fmd) (X = iPr-fmd, N,N'-diisopropylformamidinato)", "note": "The methods disagree on the spin of La(iPr-fmd): the triplet is lower in r²SCAN-D4, by up to 0.21 eV. The relaxed La(iPr-fmd) is taken as the singlet in every method.", "ωB97M-V": 45.6}]}]}